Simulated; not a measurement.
{"material": "amorphous Hf₀.₅Si₀.₅O₁.₇₁N₀.₁₉ on GaN", "family": "amorphous insulators on GaN and silicon carbide", "design": {"channel": "GaN", "host": "Hf", "guest": "Si", "share": 0.5, "nitrogen": 0.1}, "what": "one cell of amorphous Hf₀.₅Si₀.₅O₁.₇₁N₀.₁₉", "formula": "Hf19N8O64Si19", "method": "Quenched from the melt with the learned potential PET-MAD, which also gave the vibrations, and relaxed with its cell in r²SCAN (our DFT code). The gap with vibrations is from one snapshot, so its difference from the gap at rest is noisy. A gap is at Γ. It passes over one filled level for every 20 anions, and up to as many empty ones that are spread over fewer than ten atoms. The optical permittivity is from r²SCAN in VASP.", "check_against_measurements": {"summary": "Barriers for holes were compared with 18 photoemission values from three groups, mostly of simple oxides on GaN. A change of insulator within one group's values was 0.63 eV off, against 1.03 eV for predicting no change, but among the metal oxides alone it was hardly better than predicting no change. Barriers for electrons failed the same check (1.6 eV off, no better than no change), and oxynitrides, the interface's own dipole and the other properties are unchecked.", "properties": {"barrier for holes": {"bar": "missed, with an error in a change of 0.63 eV, where 0.5 was allowed and predicting no change gives 1.03", "least_change_taken_as_resolved": "0.65 eV"}}, "failed": {"barrier for electrons": "an error in a change of 1.63 eV, against a bar of 0.50 and 1.60 for predicting no change"}}, "known_limit": "Against 12 measured cases on GaN and SiC, ten of this method's conduction edges were within about 0.8 eV, as often high as low. MgO's was about 3 eV too low, and that of an oxide of Al and Ti 1.5 eV too high. So a change in the barrier for electrons between insulators was no better than predicting none.", "caveats": ["By our own rule, a cell is partly crystallised if its cations' strongest Bragg peak is over half a perfect crystal's. Glassy ones have 0.15 to 0.4 of it, and some lie between.", "The hybrid's gaps of these glasses can miss those of real films by about 2 eV either way. Silica's is 9.9 eV against a measured 8.9 (Afanas'ev and Stesmans, 2000), and MgO's barriers on GaN are 2.3 eV for holes and 0.1 for electrons, against a measured 1.2 and 2.8 (Supardan and colleagues, 2019)."], "quench_ps": 13.8, "partly_crystallised": false, "density_g_cm3": 5.548, "optical_permittivity_zz": 3.21, "gap_ev": {"r2scan": 4.535, "hse06": 5.564, "dielectric_dependent_pbe0": 6.902, "dielectric_dependent_pbe0_with_vibrations": 6.974}, "cations": {"Hf": {"anions_around": 6.211, "median_bond_angstrom": 2.125}, "Si": {"anions_around": 4.053, "median_bond_angstrom": 1.646}}, "largest_force_left_ev_angstrom": 0.024, "structure_from_learned_potential": {"lattice_angstrom": [[11.497, 0.0, 0.0], [0.0, 11.497, 0.0], [0.0, 0.0, 11.497]], "sites_fractional": [["Hf", 0.4022, 0.7045, 0.3414], ["O", 0.3217, 0.4119, 0.952], ["O", 0.1892, 0.4598, 0.7162], ["Hf", 0.9224, 0.0058, 0.0342], ["O", 0.2237, 0.1008, 0.3812], ["O", 0.4767, 0.181, 0.0897], ["O", 0.2228, 0.0195, 0.819], ["Si", 0.5762, 0.7903, 0.5111], ["O", 0.6486, 0.0497, 0.7398], ["O", 0.8365, 0.2983, 0.0673], ["O", 0.2575, 0.6947, 0.2433], ["O", 0.8744, 0.6845, 0.3018], ["O", 0.4738, 0.7491, 0.1792], ["O", 0.6609, 0.2022, 0.9262], ["Si", 0.1217, 0.1566, 0.2972], ["Hf", 0.3656, 0.0082, 0.4405], ["O", 0.9661, 0.5356, 0.719], ["O", 0.6873, 0.5688, 0.7924], ["Hf", 0.095, 0.5478, 0.5916], ["Si", 0.4986, 0.2819, 0.534], ["O", 0.7717, 0.452, 0.6033], ["Hf", 0.4783, 0.3504, 0.0061], ["Si", 0.7522, 0.307, 0.9558], ["O", 0.9558, 0.4474, 0.4724], ["Si", 0.6046, 0.7928, 0.2226], ["O", 0.0542, 0.3664, 0.9431], ["O", 0.503, 0.5433, 0.0365], ["O", 0.695, 0.7238, 0.1355], ["O", 0.8269, 0.0588, 0.8979], ["Si", 0.8416, 0.786, 0.8812], ["Si", 0.2752, 0.0596, 0.694], ["O", 0.4993, 0.355, 0.8309], ["O", 0.3256, 0.3149, 0.3401], ["O", 0.0807, 0.6153, 0.3938], ["Hf", 0.0771, 0.4402, 0.3411], ["Hf", 0.8955, 0.7059, 0.1308], ["N", 0.6724, 0.7307, 0.6042], ["Si", 0.6986, 0.2793, 0.3625], ["O", 0.5376, 0.935, 0.5508], ["N", 0.6485, 0.1546, 0.3009], ["O", 0.0504, 0.6377, 0.139], ["Si", 0.2088, 0.071, 0.9505], ["Hf", 0.357, 0.4499, 0.7615], ["O", 0.7985, 0.272, 0.4608], ["O", 0.1572, 0.2149, 0.1751], ["Hf", 0.2474, 0.2657, 0.5002], ["Hf", 0.4534, 0.0073, 0.0899], ["Si", 0.1895, 0.6152, 0.1526], ["Si", 0.5333, 0.9848, 0.6876], ["O", 0.3855, 0.3511, 0.5895], ["Hf", 0.6497, 0.3974, 0.7309], ["N", 0.5802, 0.7775, 0.366], ["O", 0.809, 0.5283, 0.1148], ["Si", 0.8692, 0.3627, 0.5436], ["Si", 0.968, 0.705, 0.403], ["Hf", 0.9732, 0.3811, 0.7912], ["O", 0.2248, 0.185, 0.6529], ["Si", 0.7214, 0.0372, 0.2473], ["O", 0.2932, 0.003, 0.0408], ["N", 0.2533, 0.9666, 0.5829], ["O", 0.9514, 0.2985, 0.639], ["O", 0.4436, 0.3731, 0.1824], ["O", 0.5694, 0.3305, 0.4109], ["O", 0.5108, 0.504, 0.6695], ["O", 0.9658, 0.3984, 0.2194], ["O", 0.6026, 0.2694, 0.625], ["N", 0.4293, 0.1681, 0.4713], ["O", 0.6537, 0.4029, 0.0013], ["O", 0.3064, 0.8423, 0.3979], ["O", 0.4205, 0.065, 0.71], ["O", 0.1865, 0.4334, 0.4875], ["O", 0.7396, 0.3724, 0.265], ["Si", 0.9476, 0.9392, 0.3118], ["O", 0.9373, 0.8796, 0.1806], ["O", 0.4561, 0.7192, 0.5483], ["Si", 0.5765, 0.8562, 0.9027], ["O", 0.8814, 0.7629, 0.7527], ["O", 0.5748, 0.7081, 0.9028], ["O", 0.9271, 0.6687, 0.5334], ["O", 0.587, 0.0006, 0.9488], ["O", 0.0751, 0.0628, 0.9926], ["O", 0.7203, 0.8579, 0.8878], ["O", 0.8109, 0.975, 0.341], ["O", 0.828, 0.6654, 0.9556], ["O", 0.2448, 0.6418, 0.0259], ["O", 0.1742, 0.6975, 0.6037], ["O", 0.4569, 0.8515, 0.9874], ["O", 0.5223, 0.8642, 0.7664], ["Hf", 0.8124, 0.6361, 0.6574], ["Hf", 0.471, 0.2095, 0.2814], ["O", 0.3849, 0.6181, 0.8181], ["N", 0.214, 0.4683, 0.1959], ["O", 0.02, 0.0594, 0.2838], ["N", 0.8046, 0.3557, 0.8314], ["Hf", 0.1827, 0.3329, 0.0432], ["O", 0.9331, 0.8435, 0.9713], ["Hf", 0.1718, 0.8342, 0.5064], ["Hf", 0.6765, 0.5822, 0.9967], ["Si", 0.3441, 0.4348, 0.2655], ["Hf", 0.5383, 0.6655, 0.7146], ["N", 0.0155, 0.8485, 0.4074], ["O", 0.7987, 0.0703, 0.1362], ["O", 0.6235, 0.9366, 0.195], ["O", 0.4017, 0.5341, 0.3436], ["Hf", 0.4053, 0.6758, 0.9879], ["O", 0.2507, 0.2046, 0.9503], ["O", 0.0901, 0.2633, 0.3873], ["Si", 0.6898, 0.0729, 0.875], ["Si", 0.8379, 0.4, 0.1678], ["O", 0.421, 0.0391, 0.2632]]}, "structure_after_r2scan": {"lattice_angstrom": [[11.393, 0.112, -0.12], [0.112, 11.702, -0.017], [-0.12, -0.017, 11.363]], "sites_fractional": [["Hf", 0.405, 0.7027, 0.3427], ["O", 0.3228, 0.4063, 0.9529], ["O", 0.1832, 0.4537, 0.7225], ["Hf", 0.9209, 0.9991, 0.0352], ["O", 0.2241, 0.1081, 0.3804], ["O", 0.4765, 0.1852, 0.0864], ["O", 0.2132, 0.0184, 0.8142], ["Si", 0.5753, 0.7908, 0.5117], ["O", 0.6465, 0.0458, 0.7344], ["O", 0.8364, 0.2957, 0.0694], ["O", 0.2555, 0.6923, 0.2473], ["O", 0.8732, 0.6887, 0.3043], ["O", 0.4748, 0.743, 0.1778], ["O", 0.6666, 0.203, 0.9178], ["Si", 0.1165, 0.1601, 0.2972], ["Hf", 0.3644, 0.009, 0.436], ["O", 0.9661, 0.5375, 0.7209], ["O", 0.6867, 0.5682, 0.793], ["Hf", 0.0948, 0.5506, 0.5925], ["Si", 0.5001, 0.2764, 0.5371], ["O", 0.7701, 0.4531, 0.6014], ["Hf", 0.4831, 0.3531, 0.0073], ["Si", 0.759, 0.3052, 0.9501], ["O", 0.9527, 0.4545, 0.4696], ["Si", 0.6052, 0.7935, 0.222], ["O", 0.0508, 0.3795, 0.9536], ["O", 0.5066, 0.5441, 0.0363], ["O", 0.6979, 0.7293, 0.1345], ["O", 0.8269, 0.0504, 0.8942], ["Si", 0.8419, 0.7824, 0.8834], ["Si", 0.2701, 0.0573, 0.6913], ["O", 0.4995, 0.3579, 0.8289], ["O", 0.328, 0.3184, 0.3425], ["O", 0.0815, 0.6158, 0.3968], ["Hf", 0.0773, 0.4439, 0.3413], ["Hf", 0.8943, 0.709, 0.1323], ["N", 0.6689, 0.7286, 0.6087], ["Si", 0.6986, 0.278, 0.3616], ["O", 0.5326, 0.9324, 0.5494], ["N", 0.6489, 0.154, 0.3014], ["O", 0.0495, 0.635, 0.1398], ["Si", 0.2012, 0.073, 0.9457], ["Hf", 0.3572, 0.4505, 0.762], ["O", 0.803, 0.2746, 0.4594], ["O", 0.1525, 0.2149, 0.1739], ["Hf", 0.2467, 0.2655, 0.5005], ["Hf", 0.4552, 0.0143, 0.0865], ["Si", 0.1902, 0.6134, 0.1526], ["Si", 0.5288, 0.9823, 0.6871], ["O", 0.3864, 0.3457, 0.5938], ["Hf", 0.6521, 0.3979, 0.7315], ["N", 0.5822, 0.7784, 0.366], ["O", 0.8044, 0.5263, 0.1159], ["Si", 0.8716, 0.3677, 0.5413], ["Si", 0.9694, 0.7081, 0.4061], ["Hf", 0.9853, 0.3859, 0.7904], ["O", 0.2208, 0.1817, 0.6488], ["Si", 0.7202, 0.0359, 0.2479], ["O", 0.2944, 0.0107, 0.0351], ["N", 0.2522, 0.9647, 0.579], ["O", 0.9605, 0.3061, 0.6353], ["O", 0.4466, 0.3739, 0.1843], ["O", 0.5681, 0.3253, 0.413], ["O", 0.5095, 0.5052, 0.6659], ["O", 0.9632, 0.3984, 0.2221], ["O", 0.6076, 0.2682, 0.629], ["N", 0.4306, 0.1646, 0.4739], ["O", 0.6579, 0.4026, 0.9892], ["O", 0.3102, 0.8449, 0.3943], ["O", 0.4159, 0.0627, 0.7126], ["O", 0.1857, 0.4337, 0.4911], ["O", 0.7333, 0.3699, 0.2622], ["Si", 0.9499, 0.9402, 0.3154], ["O", 0.9398, 0.879, 0.184], ["O", 0.4534, 0.7203, 0.5429], ["Si", 0.576, 0.857, 0.9037], ["O", 0.8802, 0.7597, 0.7538], ["O", 0.5731, 0.71, 0.9028], ["O", 0.9292, 0.6714, 0.5368], ["O", 0.5865, 0.0033, 0.9444], ["O", 0.0705, 0.0578, 0.9936], ["O", 0.72, 0.8547, 0.8932], ["O", 0.8119, 0.9751, 0.3441], ["O", 0.8299, 0.6632, 0.9566], ["O", 0.2484, 0.6401, 0.0272], ["O", 0.1818, 0.6925, 0.6066], ["O", 0.4606, 0.8551, 0.9921], ["O", 0.5185, 0.8646, 0.7662], ["Hf", 0.8125, 0.6343, 0.6574], ["Hf", 0.4695, 0.2101, 0.2817], ["O", 0.3846, 0.6156, 0.8197], ["N", 0.216, 0.4696, 0.1974], ["O", 0.0183, 0.0603, 0.2872], ["N", 0.8139, 0.3551, 0.8276], ["Hf", 0.1833, 0.333, 0.0451], ["O", 0.9347, 0.8378, 0.9755], ["Hf", 0.1799, 0.8283, 0.5078], ["Hf", 0.6791, 0.5788, 0.9907], ["Si", 0.3482, 0.4364, 0.269], ["Hf", 0.5335, 0.6631, 0.7143], ["N", 0.0192, 0.8477, 0.4111], ["O", 0.7941, 0.0652, 0.1339], ["O", 0.6204, 0.9367, 0.1971], ["O", 0.4072, 0.5345, 0.3463], ["Hf", 0.4086, 0.6797, 0.9932], ["O", 0.2326, 0.2059, 0.9404], ["O", 0.0876, 0.2679, 0.3862], ["Si", 0.6891, 0.0726, 0.8705], ["Si", 0.8339, 0.3991, 0.1682], ["O", 0.4201, 0.0432, 0.2608]]}, "run_times": ["r²SCAN and HSE06 on the channel's crystal in our DFT code (4 atoms): 11 s on 16 vCPUs (Intel Xeon).", "melt, quench and vibrations of the glass with PET-MAD, 6 runs (110 atoms): 925 to 1,493 s each on 4 vCPUs (Intel Xeon).", "r²SCAN relaxation of the glass in our DFT code, 6 runs (110 atoms): 160 to 501 s each on 16 vCPUs (AMD EPYC).", "levels of the glass in our DFT code, once with HSE06 and twice with dielectric-dependent PBE0, 6 runs (110 atoms): 530 to 707 s each on 16 vCPUs (AMD EPYC, Intel Xeon).", "melt and quench of the insulator on the channel with PET-MAD, 10 runs (287 atoms): 1,069 to 3,709 s each on 16 vCPUs (AMD EPYC, Intel Xeon).", "r²SCAN relaxation of the stack in our DFT code, 10 runs (377 atoms): 346 to 1,302 s each on 16 vCPUs (AMD EPYC, Intel Xeon)."]}